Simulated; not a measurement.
{"formula": "Na3Ce2NpTe6", "space_group": "C2/m", "property": "orbital make-up of the electronic states", "method": {"name": "r²SCAN+rVV10, with Löwdin's projections of the states", "program": "our DFT code", "known_error": "In our tests on 61 crystals, our DFT code and VASP agreed within 0.05 eV on a centre and 1 point on a share nine times in ten, but another choice of orbitals often changes a share by 10 to 60% of itself, and typically moves a centre by 0.1 eV, or by 0.3 for an early metal's d and 0.7 for a metal's p."}, "notes": ["Our DFT code projects the states on free atoms' orbitals, made orthogonal by Löwdin's method, and our own script averages over energy, so counts and shares are approximate.", "A shell's centre is the mean energy of the middle 80% of its filled states, over all its element's atoms, and its marks are the means around their 10% and 90% points. Its count includes its share of the bonds, so a formally empty shell has one too.", "Energies are from the valence-band top, and states are counted down to −12 eV, or −17 for Ce 5d, Np 6d, Te 5s and Te 5p. A shell may have gaps between its marks, so its centre is a mean and needn't be a level. Weight in a distant band can pull a mark far out, and the centre too.", "In reality the 5f states of Np are much changed by spin–orbit coupling and by correlation, which are left out, so their figures are only a rough guide.", "The shares of the highest filled and the lowest empty state are means over any states that are degenerate with them. Those within 0.3 eV can differ, since a flatter band nearby can outweigh that state.", "The rest of the states lies in shells that aren't named, such as most elements' outer s, or in no orbital, as between the atoms. Most metals' empty p shells aren't projected on, so their neighbours' counts and shares take in part of that weight.", "The d shells of Ce and Np are wide enough to take in part of the neighbours' states, so their weight in the filled states can be too high.", "These states are calculated without spin–orbit coupling, which would split Ce 4f and Te 5p.", "The remaining notes are on the crystal's structure and ground state.", "r²SCAN leaves the 4f electron of trivalent Ce at the Fermi level, which can make an insulator a metal. A partly filled 4f shell has several states in r²SCAN, and a calculation can end in one that is up to 0.1 eV per atom above the lowest.", "A partly filled 5f shell has several states in r²SCAN, and a calculation can end in one that is up to 0.1 eV per atom above the lowest, with another gap and another ranking of the magnetic orders.", "The ground state's moments on neptunium are the spins alone, without the orbital moments that spin–orbit coupling brings. The real moments on neptunium, and their order, may be quite different, or they may vanish.", "r²SCAN+rVV10 can choose the wrong magnetic order, or give one to a crystal that really has none."], "caution": "The crystal's structure or ground state is in some doubt; see the notes after the results.", "values": {"filled_shells": {"Ce 5d": {"electrons_per_atom": 1.8, "centre_eV": null, "lower_mark_eV": null, "upper_mark_eV": -1.6}, "Ce 4f": {"electrons_per_atom": 1.2, "centre_eV": -0.17, "lower_mark_eV": -1.5, "upper_mark_eV": 0.0}, "Np 6d": {"electrons_per_atom": 2.0, "centre_eV": null, "lower_mark_eV": null, "upper_mark_eV": -1.8}, "Np 5f": {"electrons_per_atom": 4.2, "centre_eV": -0.83, "lower_mark_eV": -1.8, "upper_mark_eV": -0.5}, "Te 5s": {"electrons_per_atom": 1.7, "centre_eV": -10.64, "lower_mark_eV": -10.9, "upper_mark_eV": -10.2}, "Te 5p": {"electrons_per_atom": 4.7, "centre_eV": -2.23, "lower_mark_eV": -3.3, "upper_mark_eV": -1.3}}, "shares_within_0.3_eV_of_the_valence_band_top_percent": {"Ce 4f": 99}, "shares_within_0.3_eV_of_the_conduction_band_bottom_percent": {"Ce 4f": 85, "Ce 5d": 5, "Np 6d": 4, "Np 5f": 3, "Te 5p": 2, "the rest": 2}, "shares_of_the_highest_filled_state_percent": {"Ce 4f": 100}, "shares_of_the_lowest_empty_state_percent": {"Ce 5d": 53, "Np 6d": 29, "Te 5p": 8, "Ce 4f": 1, "the rest": 9}, "other_spins_edge_below_the_valence_band_top_eV": 0.88, "other_spins_edge_above_the_conduction_band_bottom_eV": 0.29, "top_and_bottom_have_opposite_spins": false}, "structure": {"cell": {"a": 7.889, "b": 13.68, "c": 7.847, "beta": 109.63}, "sites": [["Na", "2a", 0, 0, 0], ["Na", "4g", 0, 0.3326, 0], ["Ce", "4h", 0, 0.1667, 0.5], ["Np", "2d", 0, 0.5, 0.5], ["Te", "4i", 0.2507, 0, 0.743], ["Te", "8j", 0.246, 0.3346, 0.7429]], "relaxed_in": "r²SCAN+rVV10", "starting_structure": "a calculated one from the Alexandria database"}, "ground_state": {"method": "r²SCAN+rVV10", "program": "our DFT code", "energy_above_hull_meV_per_atom": 0, "magnetic_order": "ferromagnetic", "kind_of_order_is_decided_in_this_method": false}, "notes_on_the_results": {"notes": ["Part of Ce 5d lies far down, among the s bands, which pull its lower mark down to −9.1 eV, and can pull its centre too, which comes out at −2.96 eV, so neither is given as a value.", "Part of Np 6d lies far down, among the s bands, which pull its lower mark down to −10.5 eV, and can pull its centre too, which comes out at −3.33 eV, so neither is given as a value.", "The remaining notes are on the crystal's structure and ground state.", "The magnetic order is undecided, since the lowest states are too close to rank with confidence.", "The gap depends on the order: in r²SCAN+rVV10 and on the same k-points, another state, with opposed spins and no net moment, has a gap that is 0.10 eV wider.", "Beside the open 4f shell of trivalent Ce, the gap in r²SCAN+rVV10 usually opens at the 4f levels, and one of this size was typically a third of HSE06's in our tests."]}, "run_times": {"this_property": ["Our DFT code, r²SCAN+rVV10 single point with density of states (12 atoms, 100 k-points, 648-point k-mesh for the density of states, spin-polarised): 5.0 min on 16 vCPUs (Intel Xeon)."]}}